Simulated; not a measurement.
{"formula": "ThPaO4", "space_group": "R-3m", "property": "magnetic ground state among collinear orders", "method": {"name": "r²SCAN", "program": "dft", "known_error": "On compounds of Ce, Yb and the actinides in our tests, it told rightly whether a magnet has a net moment or is an antiferromagnet in 29 of 41, and gave moments to 30 of 43 that have no magnetic order. Its competing phases and elements may have used any of our builds. Put on one zero, their energies agreed within 0.13 meV per atom in nine of ten, but about one magnetic run in fifty ended in another state."}, "notes": ["The moments are spins alone, and a site's is that within a sphere whose radius is about 0.4 of its atom's shortest bond.", "The values with spin–orbit coupling rest on a further run, with no atom moved and the spins started along c. All the others leave it out.", "The polarisation is averaged over about 0.1 eV.", "Few compounds of Pa have been made, so a missing competing phase is likelier than usual.", "A partly filled 5f shell has several states in r²SCAN, and a calculation can end in one that is up to 0.1 eV per atom above the lowest, with another gap and another ranking of the magnetic orders.", "The moments on protactinium are the spins alone, without the orbital moment, which opposes the spin and is usually as large or larger. The real moments on protactinium, and their order, may be quite different, or they may vanish.", "r²SCAN can give a metal moments that are too large, or that the real one lacks, and can choose the wrong order."], "caution": "Some of these results are doubtful; see the notes after them.", "values": {"magnetic_order": "ferromagnetic", "kind_of_order_is_decided_in_this_method": true, "net_moment_μB_per_formula_unit": 1.0, "magnetisation_T": 0.14, "site_moments_μB": {"Pa": 0.72}, "spin_polarisation_at_fermi_level_percent": 100, "whole_band_gap_of_the_insulating_spin_eV": 4.68, "with_spin_orbit": {"sizes_of_spin_moments_μB": {"Pa": 0.61}, "net_spin_moment_μB_per_formula_unit": 0.89}, "without_it_on_the_same_k_points": {"sizes_of_spin_moments_μB": {"Pa": 0.72}, "net_spin_moment_μB_per_formula_unit": 1.0}, "list_of_orders": [{"order": "parallel spins", "energy_meV_per_magnetic_atom": 0}, {"order": "spins opposed in 2/3 of the Pa–Pa pairs at 3.92 Å and 2/3 at 6.78 Å", "energy_meV_per_magnetic_atom": 1.1}, {"order": "spins opposed in none of the Pa–Pa pairs at 3.92 Å and half at 6.78 Å", "energy_meV_per_magnetic_atom": 1.9}, {"order": "spins opposed in 2/3 of the Pa–Pa pairs at 3.92 Å and 1/3 at 6.78 Å", "energy_meV_per_magnetic_atom": 3.3}]}, "structure": {"cell": {"a": 3.918, "c": 19.188}, "sites": [["Th", "3a", 0, 0, 0], ["Pa", "3b", 0, 0, 0.5], ["O", "6c", 0, 0, 0.1266], ["O", "6c", 0, 0, 0.3767]], "relaxed_in": "r²SCAN", "starting_structure": "a calculated one from the Alexandria database"}, "ground_state": {"method": "r²SCAN", "program": "dft", "energy_above_hull_meV_per_atom": 17}, "notes_on_the_results": {"notes": ["By their coarse meshes of k-points, the list's energies can be several meV off.", "This is the lowest state found from 17 collinear starts. The list's distances and energies, per Pa, are from rougher runs with fewer k-points, on one structure close to the final one. With the two compared states relaxed and with the full k-points, the best other state (spins opposed in 2/3 of the pairs at 3.92 Å and 1/3 at 6.78 Å) lies 8.1 meV per Pa higher. The list leaves out further states, from +29 up.", "Parallel spins gain 17.3 meV per Pa on leaving the crystal's symmetry, under which the electrons share a degenerate level's orbitals equally. That comes from filling some of those orbitals rather than others, together with the distortion, and mostly from the filling if the atoms hardly move.", "Spin–orbit coupling, which the search of orders leaves out, splits an f shell's levels by itself, so the real crystal may gain nothing by distorting.", "A distortion to a lower symmetry strains the crystal by up to 0.2% and shifts atoms by up to 0.01 Å, which is averaged out in the structure that is given. Before that averaging, Pa has 8 O (4 at 2.37 and 4 at 2.40 Å).", "It is a half-metal, with its gap in the minority spin. r²SCAN puts the filled 5f levels of protactinium too high and the empty ones too low, which can close a gap, and then makes its magnetic order and spin polarisation unreliable. Such salts are usually insulators, so the real crystal may well have a gap.", "Spin–orbit coupling takes the ground state's density of states at the Fermi level from 0.30 to 0.36 per eV per atom."]}}